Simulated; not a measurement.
{"formula": "Mg8PtCu2", "space_group": "C2/m", "property": "plasma frequency and Fermi velocity", "method": {"name": "r²SCAN", "program": "The DFT code and BoltzTraP2 26.3.1", "known_error": "In our tests on 28 metals, its plasma frequencies missed the measured ones by 13% in the median and were mostly too high, most of all in the magnets Fe and FeSn, at 1.7 and 2.6 times the measured."}, "notes": ["BoltzTraP2 interpolated the bands from 6344 irreducible k-points. The sums over the Fermi surface are at 300 K, without spin–orbit coupling. The plasma frequency is Drude's, unscreened. All electrons are taken to have one mean free path λ, which isn't calculated. Correlations that make electrons heavier are left out."], "structure": {"cell": {"a": 15.045, "b": 4.504, "c": 6.478, "beta": 112.61}, "sites": [["Mg", "4i", 0.1028, 0, 0.4431], ["Mg", "4i", 0.1673, 0, 0.9382], ["Mg", "4i", 0.3134, 0, 0.7318], ["Mg", "4i", 0.4757, 0, 0.2211], ["Pt", "2a", 0, 0, 0], ["Cu", "4i", 0.3187, 0, 0.3238]], "relaxed_in": "r²SCAN", "starting_structure": "a calculated one from the Alexandria database"}, "values": {"plasma_frequency_eV": 6.06, "rms_fermi_velocity_1e5_m_per_s": 8.85, "resistivity_times_mean_free_path_1e-16_ohm_m2": 12.5, "lowest_plasma_frequency_eV": 5.33, "highest_plasma_frequency_eV": 6.43, "resistivity_times_mean_free_path_along_best_axis_1e-16_ohm_m2": 11.3, "resistivity_times_mean_free_path_along_worst_axis_1e-16_ohm_m2": 15.3}, "ground_state": {"method": "r²SCAN", "program": "dft", "energy_above_hull_meV_per_atom": 60, "magnetic_order": "none"}, "notes_on_the_results": {"notes": ["The plasma frequency is 6.43 eV at 10° from the normal to the ab plane, 6.35 along b and 5.33 at 10° from a, with a root mean square of 6.06. On their own k-mesh, these sums have 0.33 states per eV and atom at the Fermi level.", "The resistivity times λ is 11.3 × 10⁻¹⁶ Ω m² along b, 11.5 at 9° from c and 15.3 at 9° from the normal to the bc plane, with a harmonic mean of 12.5."]}, "run_times": {"this_property": ["r²SCAN single point with band energies, 14 runs (11 atoms, 243 k-points): from 10 s (bands at 112 k-points) to 37 s (bands at 1,269 k-points) on 16 vCPUs (AMD EPYC), summing to 5.2 min.", "BoltzTraP2, band interpolation and Boltzmann transport, 4 runs (11 atoms, 7 bands): from 11 s (112 irreducible k-points) to 29 s (2,071 irreducible k-points) on 4 vCPUs (AMD EPYC), summing to 67 s.", "BoltzTraP2, band interpolation and Boltzmann transport (11 atoms, 7 bands, 6,344 irreducible k-points): 2.1 min on 32 vCPUs (AMD EPYC).", "Together these used 2.6 vCPU-hours."]}}